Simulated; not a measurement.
{"material": "amorphous Ga₂Zn₂O₅ on 4H-SiC", "family": "amorphous insulators on GaN and silicon carbide", "design": {"channel": "4H-SiC", "host": "Zn", "guest": "Ga", "share": 0.5, "nitrogen": 0}, "what": "one periodic stack of amorphous Ga₂Zn₂O₅ and 4H-SiC(0001), with two interfaces", "formula": "Ga28Zn28C120H24O82Si120", "method": "Quenched from the melt with the learned potential PET-MAD, and partly relaxed in r²SCAN with the channel's inner planes held. The barriers use this stack's line-up, HSE06 edges for the channel, and dielectric-dependent PBE0 edges for the vibrating glass. The channel is two mirrored halves, whose backs are capped with hydrogen and face each other across a gap.", "check_against_measurements": {"summary": "Barriers for holes were compared with 18 photoemission values from three groups, mostly of simple oxides on GaN. A change of insulator within one group's values was 0.63 eV off, against 1.03 eV for predicting no change, but among the metal oxides alone it was hardly better than predicting no change. Barriers for electrons failed the same check (1.6 eV off, no better than no change), and oxynitrides, the interface's own dipole and the other properties are unchecked.", "properties": {"barrier for holes": {"bar": "missed, with an error in a change of 0.63 eV, where 0.5 was allowed and predicting no change gives 1.03", "least_change_taken_as_resolved": "0.65 eV"}}, "failed": {"barrier for electrons": "an error in a change of 1.63 eV, against a bar of 0.50 and 1.60 for predicting no change"}}, "known_limit": "Against 12 measured cases on GaN and SiC, ten of this method's conduction edges were within about 0.8 eV, as often high as low. MgO's was about 3 eV too low, and that of an oxide of Al and Ti 1.5 eV too high. So a change in the barrier for electrons between insulators was no better than predicting none.", "caveats": ["By our own rule, a cell is partly crystallised if its cations' strongest Bragg peak is over half a perfect crystal's. Glassy ones have 0.15 to 0.4 of it, and some lie between.", "The hybrid's gaps of these glasses can miss those of real films by about 2 eV either way. Silica's is 9.9 eV against a measured 8.9 (Afanas'ev and Stesmans, 2000), and MgO's barriers on GaN are 2.3 eV for holes and 0.1 for electrons, against a measured 1.2 and 2.8 (Supardan and colleagues, 2019)."], "quench_ps": 15.0, "partly_crystallised": false, "strongest_bragg_peak_of_the_cations": 0.266, "barriers_ev": {"electrons": -1.302, "holes": 2.022}, "r2scan_gap_at_one_k_point_ev": 1.352, "largest_force_left_ev_angstrom": 0.196, "structure_from_learned_potential": {"lattice_angstrom": [[9.228, 5.328, 0.0], [-9.228, 5.328, 0.0], [0.0, 0.0, 48.204]], "sites_fractional": [["Si", 0.9971, 0.4955, 0.5687], ["Si", 0.1654, 0.8311, 0.5676], ["Si", 0.997, 0.9985, 0.5684], ["Si", 0.1634, 0.3309, 0.569], ["Si", 0.3327, 0.6672, 0.5696], ["Si", 0.3302, 0.1659, 0.5686], ["Si", 0.4994, 0.5032, 0.57], ["Si", 0.6667, 0.8343, 0.5693], ["Si", 0.4983, 0.0008, 0.5685], ["Si", 0.6605, 0.3328, 0.5696], ["Si", 0.8326, 0.6645, 0.5695], ["Si", 0.8285, 0.1657, 0.5681], ["C", 0.1649, 0.6641, 0.5559], ["C", 0.3319, 0.9997, 0.5553], ["C", 0.1644, 0.1648, 0.5556], ["C", 0.3318, 0.5002, 0.5565], ["C", 0.4994, 0.8339, 0.5559], ["C", 0.4959, 0.3341, 0.556], ["C", 0.6673, 0.6677, 0.556], ["C", 0.8317, 0.0001, 0.5556], ["C", 0.6632, 0.1674, 0.5556], ["C", 0.8306, 0.4976, 0.5562], ["C", 0.9982, 0.8315, 0.5556], ["C", 0.997, 0.3308, 0.5551], ["Si", 0.1664, 0.666, 0.5165], ["Si", 0.3333, 0.0001, 0.5163], ["Si", 0.1664, 0.1664, 0.5165], ["Si", 0.3333, 0.5002, 0.5169], ["Si", 0.5, 0.8333, 0.5167], ["Si", 0.4991, 0.3337, 0.5167], ["Si", 0.6668, 0.6669, 0.5168], ["Si", 0.833, 0.9999, 0.5164], ["Si", 0.666, 0.1671, 0.5165], ["Si", 0.8326, 0.4994, 0.5168], ["Si", 0.9993, 0.8327, 0.5164], ["Si", 0.9994, 0.3329, 0.5163], ["C", 0.1667, 0.5, 0.5033], ["C", 0.3333, 0.8333, 0.5033], ["C", 0.1667, 1.0, 0.5033], ["C", 0.3333, 0.3333, 0.5033], ["C", 0.5, 0.6667, 0.5033], ["C", 0.5, 0.1667, 0.5033], ["C", 0.6667, 0.5, 0.5033], ["C", 0.8333, 0.8333, 0.5033], ["C", 0.6667, 1.0, 0.5033], ["C", 0.8333, 0.3333, 0.5033], ["C", 0.0, 0.6667, 0.5033], ["C", 0.0, 0.1667, 0.5033], ["Si", 0.1667, 0.5, 0.464], ["Si", 0.3333, 0.8333, 0.464], ["Si", 0.1667, 1.0, 0.464], ["Si", 0.3333, 0.3333, 0.464], ["Si", 0.5, 0.6667, 0.464], ["Si", 0.5, 0.1667, 0.464], ["Si", 0.6667, 0.5, 0.464], ["Si", 0.8333, 0.8333, 0.464], ["Si", 0.6667, 1.0, 0.464], ["Si", 0.8333, 0.3333, 0.464], ["Si", 0.0, 0.6667, 0.464], ["Si", 0.0, 0.1667, 0.464], ["C", 0.1667, 0.6667, 0.451], ["C", 0.3333, 0.0, 0.451], ["C", 0.1667, 0.1667, 0.451], ["C", 0.3333, 0.5, 0.451], ["C", 0.5, 0.8333, 0.451], ["C", 0.5, 0.3333, 0.451], ["C", 0.6667, 0.6667, 0.451], ["C", 0.8333, 0.0, 0.451], ["C", 0.6667, 0.1667, 0.451], ["C", 0.8333, 0.5, 0.451], ["C", 0.0, 0.8333, 0.451], ["C", 0.0, 0.3333, 0.451], ["Si", 0.1667, 0.6667, 0.4118], ["Si", 0.3333, 0.0, 0.4118], ["Si", 0.1667, 0.1667, 0.4118], ["Si", 0.3333, 0.5, 0.4118], ["Si", 0.5, 0.8333, 0.4118], ["Si", 0.5, 0.3333, 0.4118], ["Si", 0.6667, 0.6667, 0.4118], ["Si", 0.8333, 0.0, 0.4118], ["Si", 0.6667, 0.1667, 0.4118], ["Si", 0.8333, 0.5, 0.4118], ["Si", 0.0, 0.8333, 0.4118], ["Si", 0.0, 0.3333, 0.4118], ["C", 1.0, 0.5, 0.3989], ["C", 0.1667, 0.8333, 0.3989], ["C", 0.0, 0.0, 0.3989], ["C", 0.1667, 0.3333, 0.3989], ["C", 0.3333, 0.6667, 0.3989], ["C", 0.3333, 0.1667, 0.3989], ["C", 0.5, 0.5, 0.3989], ["C", 0.6667, 0.8333, 0.3989], ["C", 0.5, 1.0, 0.3989], ["C", 0.6667, 0.3333, 0.3989], ["C", 0.8333, 0.6667, 0.3989], ["C", 0.8333, 0.1667, 0.3989], ["Si", 1.0, 0.5, 0.3596], ["Si", 0.1667, 0.8333, 0.3596], ["Si", 0.0, 0.0, 0.3596], ["Si", 0.1667, 0.3333, 0.3596], ["Si", 0.3333, 0.6667, 0.3596], ["Si", 0.3333, 0.1667, 0.3596], ["Si", 0.5, 0.5, 0.3596], ["Si", 0.6667, 0.8333, 0.3596], ["Si", 0.5, 1.0, 0.3596], ["Si", 0.6667, 0.3333, 0.3596], ["Si", 0.8333, 0.6667, 0.3596], ["Si", 0.8333, 0.1667, 0.3596], ["C", 0.1667, 0.6667, 0.3465], ["C", 0.3333, 0.0, 0.3465], ["C", 0.1667, 0.1667, 0.3465], ["C", 0.3333, 0.5, 0.3465], ["C", 0.5, 0.8333, 0.3465], ["C", 0.5, 0.3333, 0.3465], ["C", 0.6667, 0.6667, 0.3465], ["C", 0.8333, 0.0, 0.3465], ["C", 0.6667, 0.1667, 0.3465], ["C", 0.8333, 0.5, 0.3465], ["C", 0.0, 0.8333, 0.3465], ["C", 0.0, 0.3333, 0.3465], ["H", 0.1667, 0.6667, 0.3243], ["H", 0.3333, 0.0, 0.3243], ["H", 0.1667, 0.1667, 0.3243], ["H", 0.3333, 0.5, 0.3243], ["H", 0.5, 0.8333, 0.3243], ["H", 0.5, 0.3333, 0.3243], ["H", 0.6667, 0.6667, 0.3243], ["H", 0.8333, 0.0, 0.3243], ["H", 0.6667, 0.1667, 0.3243], ["H", 0.8333, 0.5, 0.3243], ["H", 0.0, 0.8333, 0.3243], ["H", 0.0, 0.3333, 0.3243], ["Si", 0.0013, 0.5031, 0.0008], ["Si", 0.1664, 0.8401, 0.9999], ["Si", 0.0012, 0.0065, 0.0016], ["Si", 0.1667, 0.3396, 0.9999], ["Si", 0.3344, 0.6716, 0.9986], ["Si", 0.3327, 0.1708, 0.9994], ["Si", 0.5003, 0.5028, 0.9998], ["Si", 0.6675, 0.8358, 0.0011], ["Si", 0.5001, 0.0038, 0.9985], ["Si", 0.6652, 0.3356, 0.9996], ["Si", 0.8345, 0.6677, 0.9997], ["Si", 0.8331, 0.1678, 0.0008], ["C", 0.1688, 0.6724, 0.0124], ["C", 0.3335, 0.0049, 0.0126], ["C", 0.1683, 0.1721, 0.0132], ["C", 0.3341, 0.5051, 0.0125], ["C", 0.5001, 0.836, 0.0126], ["C", 0.4992, 0.3355, 0.0125], ["C", 0.6672, 0.6681, 0.0129], ["C", 0.8333, 0.0018, 0.0138], ["C", 0.6666, 0.1695, 0.0127], ["C", 0.8326, 0.5008, 0.0132], ["C", 0.9996, 0.8374, 0.013], ["C", 0.0001, 0.3352, 0.0136], ["Si", 0.1675, 0.6679, 0.0519], ["Si", 0.3335, 0.001, 0.0518], ["Si", 0.1673, 0.1677, 0.0523], ["Si", 0.3335, 0.5013, 0.0519], ["Si", 0.4995, 0.8336, 0.0519], ["Si", 0.4998, 0.3334, 0.052], ["Si", 0.6666, 0.6666, 0.0521], ["Si", 0.8332, 0.0002, 0.0527], ["Si", 0.6665, 0.1672, 0.0519], ["Si", 0.8329, 0.4997, 0.0521], ["Si", 1.0, 0.8338, 0.0522], ["Si", 1.0, 0.3336, 0.0524], ["C", 0.1667, 0.5, 0.0652], ["C", 0.3333, 0.8333, 0.0652], ["C", 0.1667, 1.0, 0.0652], ["C", 0.3333, 0.3333, 0.0652], ["C", 0.5, 0.6667, 0.0652], ["C", 0.5, 0.1667, 0.0652], ["C", 0.6667, 0.5, 0.0652], ["C", 0.8333, 0.8333, 0.0652], ["C", 0.6667, 1.0, 0.0652], ["C", 0.8333, 0.3333, 0.0652], ["C", 0.0, 0.6667, 0.0652], ["C", 0.0, 0.1667, 0.0652], ["Si", 0.1667, 0.5, 0.1045], ["Si", 0.3333, 0.8333, 0.1045], ["Si", 0.1667, 1.0, 0.1045], ["Si", 0.3333, 0.3333, 0.1045], ["Si", 0.5, 0.6667, 0.1045], ["Si", 0.5, 0.1667, 0.1045], ["Si", 0.6667, 0.5, 0.1045], ["Si", 0.8333, 0.8333, 0.1045], ["Si", 0.6667, 1.0, 0.1045], ["Si", 0.8333, 0.3333, 0.1045], ["Si", 0.0, 0.6667, 0.1045], ["Si", 0.0, 0.1667, 0.1045], ["C", 0.1667, 0.6667, 0.1176], ["C", 0.3333, 0.0, 0.1176], ["C", 0.1667, 0.1667, 0.1176], ["C", 0.3333, 0.5, 0.1176], ["C", 0.5, 0.8333, 0.1176], ["C", 0.5, 0.3333, 0.1176], ["C", 0.6667, 0.6667, 0.1176], ["C", 0.8333, 0.0, 0.1176], ["C", 0.6667, 0.1667, 0.1176], ["C", 0.8333, 0.5, 0.1176], ["C", 0.0, 0.8333, 0.1176], ["C", 0.0, 0.3333, 0.1176], ["Si", 0.1667, 0.6667, 0.1567], ["Si", 0.3333, 0.0, 0.1567], ["Si", 0.1667, 0.1667, 0.1567], ["Si", 0.3333, 0.5, 0.1567], ["Si", 0.5, 0.8333, 0.1567], ["Si", 0.5, 0.3333, 0.1567], ["Si", 0.6667, 0.6667, 0.1567], ["Si", 0.8333, 0.0, 0.1567], ["Si", 0.6667, 0.1667, 0.1567], ["Si", 0.8333, 0.5, 0.1567], ["Si", 0.0, 0.8333, 0.1567], ["Si", 0.0, 0.3333, 0.1567], ["C", 1.0, 0.5, 0.1696], ["C", 0.1667, 0.8333, 0.1696], ["C", 0.0, 0.0, 0.1696], ["C", 0.1667, 0.3333, 0.1696], ["C", 0.3333, 0.6667, 0.1696], ["C", 0.3333, 0.1667, 0.1696], ["C", 0.5, 0.5, 0.1696], ["C", 0.6667, 0.8333, 0.1696], ["C", 0.5, 1.0, 0.1696], ["C", 0.6667, 0.3333, 0.1696], ["C", 0.8333, 0.6667, 0.1696], ["C", 0.8333, 0.1667, 0.1696], ["Si", 1.0, 0.5, 0.2089], ["Si", 0.1667, 0.8333, 0.2089], ["Si", 0.0, 0.0, 0.2089], ["Si", 0.1667, 0.3333, 0.2089], ["Si", 0.3333, 0.6667, 0.2089], ["Si", 0.3333, 0.1667, 0.2089], ["Si", 0.5, 0.5, 0.2089], ["Si", 0.6667, 0.8333, 0.2089], ["Si", 0.5, 1.0, 0.2089], ["Si", 0.6667, 0.3333, 0.2089], ["Si", 0.8333, 0.6667, 0.2089], ["Si", 0.8333, 0.1667, 0.2089], ["C", 0.1667, 0.6667, 0.222], ["C", 0.3333, 0.0, 0.222], ["C", 0.1667, 0.1667, 0.222], ["C", 0.3333, 0.5, 0.222], ["C", 0.5, 0.8333, 0.222], ["C", 0.5, 0.3333, 0.222], ["C", 0.6667, 0.6667, 0.222], ["C", 0.8333, 0.0, 0.222], ["C", 0.6667, 0.1667, 0.222], ["C", 0.8333, 0.5, 0.222], ["C", 0.0, 0.8333, 0.222], ["C", 0.0, 0.3333, 0.222], ["H", 0.1667, 0.6667, 0.2442], ["H", 0.3333, 0.0, 0.2442], ["H", 0.1667, 0.1667, 0.2442], ["H", 0.3333, 0.5, 0.2442], ["H", 0.5, 0.8333, 0.2442], ["H", 0.5, 0.3333, 0.2442], ["H", 0.6667, 0.6667, 0.2442], ["H", 0.8333, 0.0, 0.2442], ["H", 0.6667, 0.1667, 0.2442], ["H", 0.8333, 0.5, 0.2442], ["H", 0.0, 0.8333, 0.2442], ["H", 0.0, 0.3333, 0.2442], ["Zn", 0.5005, 0.0388, 0.8887], ["O", 0.1668, 0.3409, 0.9658], ["O", 0.9926, 0.573, 0.8], ["Zn", 0.9486, 0.5557, 0.8948], ["O", 0.3791, 0.8638, 0.7359], ["O", 0.9968, 0.9894, 0.6025], ["O", 0.0152, 0.1029, 0.8247], ["Ga", 0.0971, 0.5032, 0.7814], ["O", 0.1697, 0.9033, 0.8253], ["Zn", 0.066, 0.1714, 0.7835], ["O", 0.1321, 0.3971, 0.8097], ["Zn", 0.9564, 0.0459, 0.8912], ["Ga", 0.8268, 0.9886, 0.9473], ["O", 0.8195, 0.7577, 0.8008], ["O", 0.1335, 0.8509, 0.7099], ["O", 0.8215, 0.1684, 0.6023], ["Ga", 0.4212, 0.2537, 0.7733], ["O", 0.4111, 0.8672, 0.9083], ["O", 0.8271, 0.7843, 0.7381], ["Zn", 0.3619, 0.9524, 0.8157], ["O", 0.1121, 0.5221, 0.703], ["Ga", 0.6516, 0.0155, 0.6295], ["Ga", 0.4802, 0.1801, 0.6291], ["O", 0.008, 0.8804, 0.6481], ["O", 0.6712, 0.8437, 0.6033], ["O", 0.6271, 0.1626, 0.6494], ["Ga", 0.6949, 0.3329, 0.6716], ["O", 0.8345, 0.6567, 0.6037], ["Ga", 0.1537, 0.9847, 0.6212], ["Zn", 0.856, 0.1495, 0.6761], ["O", 0.4672, 0.1528, 0.7988], ["O", 0.6671, 0.4255, 0.837], ["Zn", 0.8502, 0.8983, 0.8324], ["O", 0.4916, 0.0022, 0.9655], ["O", 0.6678, 0.8934, 0.8309], ["O", 0.0852, 0.6929, 0.9207], ["Ga", 0.9927, 0.7643, 0.9424], ["Zn", 0.7906, 0.2448, 0.7797], ["Ga", 0.9926, 0.3134, 0.6192], ["Zn", 0.6451, 0.5485, 0.8034], ["Ga", 0.4915, 0.6723, 0.6299], ["O", 0.8421, 0.6662, 0.9664], ["O", 0.8025, 0.2702, 0.6995], ["O", 0.5885, 0.7118, 0.9085], ["Zn", 0.1381, 0.5345, 0.9367], ["Ga", 0.2612, 0.9468, 0.7397], ["O", 0.5072, 0.0713, 0.8483], ["Ga", 0.821, 0.2209, 0.8978], ["Ga", 0.831, 0.86, 0.6333], ["O", 0.8804, 0.8707, 0.87], ["Ga", 0.6662, 0.5112, 0.6266], ["O", 0.2688, 0.2664, 0.7894], ["O", 0.2015, 0.3708, 0.8585], ["O", 0.8699, 0.5511, 0.7292], ["O", 0.3252, 0.1844, 0.9645], ["Zn", 0.1822, 0.5541, 0.8602], ["Ga", 0.9995, 0.2683, 0.8372], ["Zn", 0.3312, 0.8556, 0.9452], ["Ga", 0.9747, 0.7456, 0.7331], ["O", 0.5027, 0.5036, 0.9658], ["O", 0.8037, 0.053, 0.9142], ["O", 0.3535, 0.2555, 0.8435], ["O", 0.5912, 0.3384, 0.7028], ["Zn", 0.8269, 0.3308, 0.9509], ["O", 0.169, 0.8316, 0.6019], ["Zn", 0.0298, 0.7684, 0.7998], ["O", 0.8065, 0.5031, 0.6521], ["Ga", 0.5127, 0.2392, 0.833], ["O", 0.2765, 0.5325, 0.9076], ["O", 0.9957, 0.4811, 0.6028], ["Zn", 0.2463, 0.6762, 0.7218], ["Zn", 0.5758, 0.1983, 0.7272], ["O", 0.5108, 0.5211, 0.6037], ["Ga", 0.3252, 0.8279, 0.628], ["O", 0.8318, 0.157, 0.9669], ["O", 0.6513, 0.2311, 0.8954], ["Zn", 0.7598, 0.064, 0.737], ["Zn", 0.6179, 0.3941, 0.8845], ["Ga", 0.9369, 0.4235, 0.7206], ["O", 0.1644, 0.6943, 0.6505], ["O", 0.3093, 0.9965, 0.6445], ["O", 0.9635, 0.3648, 0.7566], ["O", 0.1014, 0.8432, 0.7627], ["O", 0.3379, 0.6749, 0.9637], ["O", 0.5858, 0.4335, 0.7692], ["Ga", 0.4312, 0.7828, 0.7654], ["Zn", 0.1789, 0.0774, 0.8331], ["O", 0.4927, 0.844, 0.6443], ["Zn", 0.8624, 0.4565, 0.8294], ["O", 0.4982, 0.0085, 0.6029], ["O", 0.5748, 0.5954, 0.7082], ["O", 0.0015, 0.4969, 0.9674], ["O", 0.6079, 0.8032, 0.7554], ["Ga", 0.7907, 0.8524, 0.771], ["O", 0.8742, 0.1627, 0.8659], ["O", 0.758, 0.9703, 0.7047], ["O", 0.3408, 0.6801, 0.6036], ["O", 0.2611, 0.6057, 0.7607], ["O", 0.3652, 0.5429, 0.6569], ["O", 0.1628, 0.8513, 0.9658], ["O", 0.3772, 0.7029, 0.8583], ["O", 0.1369, 0.1918, 0.9113], ["O", 0.9034, 0.8626, 0.9253], ["O", 0.0043, 0.028, 0.9668], ["Ga", 0.489, 0.7382, 0.8268], ["O", 0.9855, 0.4816, 0.8607], ["O", 0.4463, 0.3619, 0.9056], ["O", 0.8824, 0.0515, 0.7688], ["O", 0.9383, 0.384, 0.917], ["O", 0.6466, 0.1284, 0.7547], ["O", 0.7763, 0.5737, 0.8959], ["O", 0.6589, 0.3346, 0.9652], ["O", 0.827, 0.2541, 0.8181], ["Ga", 0.7731, 0.7428, 0.8978], ["Zn", 0.9779, 0.6122, 0.63], ["Zn", 0.5069, 0.3489, 0.9438], ["Ga", 0.4286, 0.7155, 0.8952], ["Ga", 0.1649, 0.1866, 0.9488], ["Zn", 0.1767, 0.5144, 0.6645], ["O", 0.0045, 0.327, 0.656], ["O", 0.3706, 0.1405, 0.7419], ["Ga", 0.3053, 0.3849, 0.8225], ["Zn", 0.4909, 0.4849, 0.6742], ["O", 0.1489, 0.3215, 0.6023], ["O", 0.3207, 0.1524, 0.6031], ["Zn", 0.5162, 0.6687, 0.947], ["Zn", 0.1404, 0.8441, 0.6707], ["Zn", 0.6565, 0.497, 0.7302], ["O", 0.5238, 0.3524, 0.65], ["O", 0.6753, 0.84, 0.9667], ["O", 0.8047, 0.0092, 0.6471], ["O", 0.4749, 0.5626, 0.8177], ["Ga", 0.6777, 0.7844, 0.7154], ["O", 0.4105, 0.8138, 0.802], ["Ga", 0.2798, 0.3634, 0.8941], ["O", 0.6677, 0.6799, 0.645], ["O", 0.6398, 0.334, 0.6033], ["Zn", 0.6919, 0.0782, 0.8391]]}, "structure_after_r2scan": {"lattice_angstrom": [[9.228, 5.328, 0.0], [-9.228, 5.328, 0.0], [0.0, 0.0, 48.204]], "sites_fractional": [["Si", 0.9977, 0.4959, 0.5681], ["Si", 0.1662, 0.8302, 0.5671], ["Si", 0.9981, 0.9974, 0.5684], ["Si", 0.1639, 0.3306, 0.5689], ["Si", 0.3337, 0.6664, 0.5691], ["Si", 0.3309, 0.1653, 0.5682], ["Si", 0.5002, 0.5022, 0.5694], ["Si", 0.667, 0.8335, 0.5687], ["Si", 0.4987, 0.0002, 0.5678], ["Si", 0.6615, 0.3324, 0.5688], ["Si", 0.8336, 0.6653, 0.5687], ["Si", 0.8291, 0.1648, 0.5676], ["C", 0.1657, 0.6636, 0.5556], ["C", 0.3322, 0.9991, 0.5551], ["C", 0.1649, 0.1645, 0.5557], ["C", 0.3323, 0.4992, 0.5564], ["C", 0.4999, 0.8334, 0.5556], ["C", 0.4965, 0.3333, 0.5557], ["C", 0.6675, 0.6671, 0.5557], ["C", 0.8328, 0.9994, 0.5556], ["C", 0.664, 0.1669, 0.5554], ["C", 0.8312, 0.4977, 0.5559], ["C", 0.9994, 0.8315, 0.5553], ["C", 0.9975, 0.3306, 0.555], ["Si", 0.1666, 0.6659, 0.5163], ["Si", 0.3333, 1.0, 0.5161], ["Si", 0.1664, 0.1663, 0.5165], ["Si", 0.3333, 0.4999, 0.5168], ["Si", 0.5, 0.8332, 0.5165], ["Si", 0.4991, 0.3334, 0.5165], ["Si", 0.6668, 0.6668, 0.5166], ["Si", 0.8334, 0.9998, 0.5164], ["Si", 0.6662, 0.1669, 0.5163], ["Si", 0.8326, 0.4993, 0.5165], ["Si", 0.9996, 0.8328, 0.5163], ["Si", 0.9995, 0.3327, 0.5162], ["C", 0.1667, 0.5, 0.5033], ["C", 0.3333, 0.8333, 0.5033], ["C", 0.1667, 1.0, 0.5033], ["C", 0.3333, 0.3333, 0.5033], ["C", 0.5, 0.6667, 0.5033], ["C", 0.5, 0.1667, 0.5033], ["C", 0.6667, 0.5, 0.5033], ["C", 0.8333, 0.8333, 0.5033], ["C", 0.6667, 1.0, 0.5033], ["C", 0.8333, 0.3333, 0.5033], ["C", 0.0, 0.6667, 0.5033], ["C", 0.0, 0.1667, 0.5033], ["Si", 0.1667, 0.5, 0.464], ["Si", 0.3333, 0.8333, 0.464], ["Si", 0.1667, 1.0, 0.464], ["Si", 0.3333, 0.3333, 0.464], ["Si", 0.5, 0.6667, 0.464], ["Si", 0.5, 0.1667, 0.464], ["Si", 0.6667, 0.5, 0.464], ["Si", 0.8333, 0.8333, 0.464], ["Si", 0.6667, 1.0, 0.464], ["Si", 0.8333, 0.3333, 0.464], ["Si", 0.0, 0.6667, 0.464], ["Si", 0.0, 0.1667, 0.464], ["C", 0.1667, 0.6667, 0.451], ["C", 0.3333, 0.0, 0.451], ["C", 0.1667, 0.1667, 0.451], ["C", 0.3333, 0.5, 0.451], ["C", 0.5, 0.8333, 0.451], ["C", 0.5, 0.3333, 0.451], ["C", 0.6667, 0.6667, 0.451], ["C", 0.8333, 0.0, 0.451], ["C", 0.6667, 0.1667, 0.451], ["C", 0.8333, 0.5, 0.451], ["C", 0.0, 0.8333, 0.451], ["C", 0.0, 0.3333, 0.451], ["Si", 0.1667, 0.6667, 0.4118], ["Si", 0.3333, 0.0, 0.4118], ["Si", 0.1667, 0.1667, 0.4118], ["Si", 0.3333, 0.5, 0.4118], ["Si", 0.5, 0.8333, 0.4118], ["Si", 0.5, 0.3333, 0.4118], ["Si", 0.6667, 0.6667, 0.4118], ["Si", 0.8333, 0.0, 0.4118], ["Si", 0.6667, 0.1667, 0.4118], ["Si", 0.8333, 0.5, 0.4118], ["Si", 0.0, 0.8333, 0.4118], ["Si", 0.0, 0.3333, 0.4118], ["C", 1.0, 0.5, 0.3989], ["C", 0.1667, 0.8333, 0.3989], ["C", 0.0, 0.0, 0.3989], ["C", 0.1667, 0.3333, 0.3989], ["C", 0.3333, 0.6667, 0.3989], ["C", 0.3333, 0.1667, 0.3989], ["C", 0.5, 0.5, 0.3989], ["C", 0.6667, 0.8333, 0.3989], ["C", 0.5, 1.0, 0.3989], ["C", 0.6667, 0.3333, 0.3989], ["C", 0.8333, 0.6667, 0.3989], ["C", 0.8333, 0.1667, 0.3989], ["Si", 1.0, 0.5, 0.3596], ["Si", 0.1667, 0.8333, 0.3596], ["Si", 0.0, 0.0, 0.3596], ["Si", 0.1667, 0.3333, 0.3596], ["Si", 0.3333, 0.6667, 0.3596], ["Si", 0.3333, 0.1667, 0.3596], ["Si", 0.5, 0.5, 0.3596], ["Si", 0.6667, 0.8333, 0.3596], ["Si", 0.5, 1.0, 0.3596], ["Si", 0.6667, 0.3333, 0.3596], ["Si", 0.8333, 0.6667, 0.3596], ["Si", 0.8333, 0.1667, 0.3596], ["C", 0.1667, 0.6667, 0.3465], ["C", 0.3333, 0.0, 0.3465], ["C", 0.1667, 0.1667, 0.3465], ["C", 0.3333, 0.5, 0.3465], ["C", 0.5, 0.8333, 0.3465], ["C", 0.5, 0.3333, 0.3465], ["C", 0.6667, 0.6667, 0.3465], ["C", 0.8333, 0.0, 0.3465], ["C", 0.6667, 0.1667, 0.3465], ["C", 0.8333, 0.5, 0.3465], ["C", 0.0, 0.8333, 0.3465], ["C", 0.0, 0.3333, 0.3465], ["H", 0.1667, 0.6667, 0.3243], ["H", 0.3333, 0.0, 0.3243], ["H", 0.1667, 0.1667, 0.3243], ["H", 0.3333, 0.5, 0.3243], ["H", 0.5, 0.8333, 0.3243], ["H", 0.5, 0.3333, 0.3243], ["H", 0.6667, 0.6667, 0.3243], ["H", 0.8333, 0.0, 0.3243], ["H", 0.6667, 0.1667, 0.3243], ["H", 0.8333, 0.5, 0.3243], ["H", 0.0, 0.8333, 0.3243], ["H", 0.0, 0.3333, 0.3243], ["Si", 0.002, 0.5022, 0.0008], ["Si", 0.1689, 0.8381, 0.0002], ["Si", 0.9996, 0.0027, 0.0014], ["Si", 0.1665, 0.3366, 1.0], ["Si", 0.3357, 0.6677, 0.9988], ["Si", 0.3325, 0.167, 0.0002], ["Si", 0.5005, 0.4993, 0.0003], ["Si", 0.6675, 0.8339, 0.0014], ["Si", 0.4988, 0.9997, 0.998], ["Si", 0.667, 0.3335, 0.9998], ["Si", 0.8365, 0.6656, 0.9991], ["Si", 0.8325, 0.1686, 0.0016], ["C", 0.17, 0.6701, 0.0125], ["C", 0.3348, 0.0027, 0.0129], ["C", 0.167, 0.1689, 0.013], ["C", 0.334, 0.5013, 0.0126], ["C", 0.5003, 0.8336, 0.0126], ["C", 0.5, 0.3328, 0.0127], ["C", 0.6684, 0.6664, 0.0125], ["C", 0.8332, 0.0011, 0.0137], ["C", 0.665, 0.1665, 0.0128], ["C", 0.8335, 0.4995, 0.0132], ["C", 0.0003, 0.8355, 0.0128], ["C", 0.0008, 0.3345, 0.0135], ["Si", 0.1678, 0.6675, 0.0519], ["Si", 0.3339, 0.0006, 0.052], ["Si", 0.1668, 0.167, 0.0523], ["Si", 0.3333, 0.5005, 0.052], ["Si", 0.4994, 0.8331, 0.0519], ["Si", 0.5001, 0.3329, 0.0521], ["Si", 0.667, 0.6663, 0.052], ["Si", 0.8331, 0.0, 0.0527], ["Si", 0.6658, 0.1665, 0.052], ["Si", 0.8331, 0.4996, 0.0521], ["Si", 0.9999, 0.8335, 0.0521], ["Si", 0.0002, 0.3336, 0.0525], ["C", 0.1667, 0.5, 0.0652], ["C", 0.3333, 0.8333, 0.0652], ["C", 0.1667, 1.0, 0.0652], ["C", 0.3333, 0.3333, 0.0652], ["C", 0.5, 0.6667, 0.0652], ["C", 0.5, 0.1667, 0.0652], ["C", 0.6667, 0.5, 0.0652], ["C", 0.8333, 0.8333, 0.0652], ["C", 0.6667, 1.0, 0.0652], ["C", 0.8333, 0.3333, 0.0652], ["C", 0.0, 0.6667, 0.0652], ["C", 0.0, 0.1667, 0.0652], ["Si", 0.1667, 0.5, 0.1045], ["Si", 0.3333, 0.8333, 0.1045], ["Si", 0.1667, 1.0, 0.1045], ["Si", 0.3333, 0.3333, 0.1045], ["Si", 0.5, 0.6667, 0.1045], ["Si", 0.5, 0.1667, 0.1045], ["Si", 0.6667, 0.5, 0.1045], ["Si", 0.8333, 0.8333, 0.1045], ["Si", 0.6667, 1.0, 0.1045], ["Si", 0.8333, 0.3333, 0.1045], ["Si", 0.0, 0.6667, 0.1045], ["Si", 0.0, 0.1667, 0.1045], ["C", 0.1667, 0.6667, 0.1176], ["C", 0.3333, 0.0, 0.1176], ["C", 0.1667, 0.1667, 0.1176], ["C", 0.3333, 0.5, 0.1176], ["C", 0.5, 0.8333, 0.1176], ["C", 0.5, 0.3333, 0.1176], ["C", 0.6667, 0.6667, 0.1176], ["C", 0.8333, 0.0, 0.1176], ["C", 0.6667, 0.1667, 0.1176], ["C", 0.8333, 0.5, 0.1176], ["C", 0.0, 0.8333, 0.1176], ["C", 0.0, 0.3333, 0.1176], ["Si", 0.1667, 0.6667, 0.1567], ["Si", 0.3333, 0.0, 0.1567], ["Si", 0.1667, 0.1667, 0.1567], ["Si", 0.3333, 0.5, 0.1567], ["Si", 0.5, 0.8333, 0.1567], ["Si", 0.5, 0.3333, 0.1567], ["Si", 0.6667, 0.6667, 0.1567], ["Si", 0.8333, 0.0, 0.1567], ["Si", 0.6667, 0.1667, 0.1567], ["Si", 0.8333, 0.5, 0.1567], ["Si", 0.0, 0.8333, 0.1567], ["Si", 0.0, 0.3333, 0.1567], ["C", 1.0, 0.5, 0.1696], ["C", 0.1667, 0.8333, 0.1696], ["C", 0.0, 0.0, 0.1696], ["C", 0.1667, 0.3333, 0.1696], ["C", 0.3333, 0.6667, 0.1696], ["C", 0.3333, 0.1667, 0.1696], ["C", 0.5, 0.5, 0.1696], ["C", 0.6667, 0.8333, 0.1696], ["C", 0.5, 1.0, 0.1696], ["C", 0.6667, 0.3333, 0.1696], ["C", 0.8333, 0.6667, 0.1696], ["C", 0.8333, 0.1667, 0.1696], ["Si", 1.0, 0.5, 0.2089], ["Si", 0.1667, 0.8333, 0.2089], ["Si", 0.0, 0.0, 0.2089], ["Si", 0.1667, 0.3333, 0.2089], ["Si", 0.3333, 0.6667, 0.2089], ["Si", 0.3333, 0.1667, 0.2089], ["Si", 0.5, 0.5, 0.2089], ["Si", 0.6667, 0.8333, 0.2089], ["Si", 0.5, 1.0, 0.2089], ["Si", 0.6667, 0.3333, 0.2089], ["Si", 0.8333, 0.6667, 0.2089], ["Si", 0.8333, 0.1667, 0.2089], ["C", 0.1667, 0.6667, 0.222], ["C", 0.3333, 0.0, 0.222], ["C", 0.1667, 0.1667, 0.222], ["C", 0.3333, 0.5, 0.222], ["C", 0.5, 0.8333, 0.222], ["C", 0.5, 0.3333, 0.222], ["C", 0.6667, 0.6667, 0.222], ["C", 0.8333, 0.0, 0.222], ["C", 0.6667, 0.1667, 0.222], ["C", 0.8333, 0.5, 0.222], ["C", 0.0, 0.8333, 0.222], ["C", 0.0, 0.3333, 0.222], ["H", 0.1667, 0.6667, 0.2442], ["H", 0.3333, 0.0, 0.2442], ["H", 0.1667, 0.1667, 0.2442], ["H", 0.3333, 0.5, 0.2442], ["H", 0.5, 0.8333, 0.2442], ["H", 0.5, 0.3333, 0.2442], ["H", 0.6667, 0.6667, 0.2442], ["H", 0.8333, 0.0, 0.2442], ["H", 0.6667, 0.1667, 0.2442], ["H", 0.8333, 0.5, 0.2442], ["H", 0.0, 0.8333, 0.2442], ["H", 0.0, 0.3333, 0.2442], ["Zn", 0.5421, 0.0205, 0.8885], ["O", 0.1656, 0.3357, 0.9654], ["O", 0.0655, 0.5615, 0.8015], ["Zn", 0.9934, 0.5545, 0.8947], ["O", 0.4248, 0.8377, 0.7344], ["O", 0.9996, 0.985, 0.6027], ["O", 0.0647, 0.0768, 0.8247], ["Ga", 0.1592, 0.4858, 0.7819], ["O", 0.2241, 0.8895, 0.8252], ["Zn", 0.1178, 0.1593, 0.7835], ["O", 0.1877, 0.3675, 0.8084], ["Zn", 0.9795, 0.0128, 0.8944], ["Ga", 0.8212, 0.004, 0.9503], ["O", 0.8748, 0.7383, 0.8002], ["O", 0.1705, 0.8361, 0.7093], ["O", 0.8222, 0.1664, 0.602], ["Ga", 0.473, 0.2266, 0.7722], ["O", 0.4426, 0.8497, 0.9079], ["O", 0.8703, 0.7516, 0.7389], ["Zn", 0.4165, 0.9351, 0.8161], ["O", 0.1551, 0.4991, 0.7033], ["Ga", 0.6635, 0.0133, 0.6283], ["Ga", 0.4857, 0.1723, 0.627], ["O", 0.0177, 0.8704, 0.6478], ["O", 0.6711, 0.8408, 0.6029], ["O", 0.6377, 0.1599, 0.6474], ["Ga", 0.6942, 0.3323, 0.6665], ["O", 0.8372, 0.6609, 0.603], ["Ga", 0.16, 0.9825, 0.6208], ["Zn", 0.8861, 0.1427, 0.6744], ["O", 0.5194, 0.1309, 0.7987], ["O", 0.7296, 0.4116, 0.8301], ["Zn", 0.8971, 0.8728, 0.8318], ["O", 0.489, 0.9914, 0.9649], ["O", 0.7193, 0.8791, 0.8251], ["O", 0.1227, 0.6853, 0.9228], ["Ga", 0.0118, 0.7451, 0.9433], ["Zn", 0.8463, 0.1967, 0.7789], ["Ga", 0.9921, 0.3172, 0.6182], ["Zn", 0.6991, 0.5293, 0.8009], ["Ga", 0.5011, 0.6748, 0.6282], ["O", 0.8489, 0.6627, 0.9657], ["O", 0.8662, 0.2158, 0.709], ["O", 0.6162, 0.6927, 0.9101], ["Zn", 0.1572, 0.5116, 0.9398], ["Ga", 0.3079, 0.9223, 0.7379], ["O", 0.5657, 0.0585, 0.8482], ["Ga", 0.8646, 0.2155, 0.8971], ["Ga", 0.8422, 0.8542, 0.633], ["O", 0.8843, 0.8466, 0.8701], ["Ga", 0.6719, 0.5107, 0.6247], ["O", 0.3192, 0.2319, 0.7902], ["O", 0.2455, 0.3505, 0.858], ["O", 0.9163, 0.5218, 0.7293], ["O", 0.3238, 0.1773, 0.9653], ["Zn", 0.2262, 0.5354, 0.8605], ["Ga", 0.0533, 0.2399, 0.8372], ["Zn", 0.3352, 0.8373, 0.9433], ["Ga", 0.0197, 0.7168, 0.7334], ["O", 0.5018, 0.4949, 0.9662], ["O", 0.8258, 0.0413, 0.9143], ["O", 0.4165, 0.2459, 0.8429], ["O", 0.6556, 0.304, 0.7033], ["Zn", 0.8346, 0.3397, 0.9491], ["O", 0.1712, 0.829, 0.6016], ["Zn", 0.0885, 0.7511, 0.7997], ["O", 0.8145, 0.5055, 0.6497], ["Ga", 0.5756, 0.228, 0.8319], ["O", 0.3018, 0.5177, 0.9064], ["O", 0.996, 0.483, 0.6022], ["Zn", 0.2967, 0.6442, 0.7226], ["Zn", 0.6372, 0.1586, 0.7271], ["O", 0.5143, 0.5191, 0.6033], ["Ga", 0.334, 0.8266, 0.6271], ["O", 0.8298, 0.1642, 0.9673], ["O", 0.6872, 0.2145, 0.8961], ["Zn", 0.828, 0.047, 0.733], ["Zn", 0.644, 0.369, 0.8925], ["Ga", 0.9875, 0.396, 0.723], ["O", 0.1749, 0.6919, 0.6498], ["O", 0.3173, 0.9948, 0.6439], ["O", 0.021, 0.3443, 0.7588], ["O", 0.1531, 0.8143, 0.762], ["O", 0.3427, 0.664, 0.9638], ["O", 0.6288, 0.4096, 0.7673], ["Ga", 0.4872, 0.7722, 0.7648], ["Zn", 0.2443, 0.0713, 0.829], ["O", 0.5029, 0.8454, 0.6433], ["Zn", 0.9211, 0.4364, 0.8279], ["O", 0.4989, 0.0077, 0.6024], ["O", 0.6116, 0.5604, 0.7076], ["O", 0.0049, 0.4991, 0.9673], ["O", 0.6533, 0.7681, 0.7566], ["Ga", 0.8407, 0.8329, 0.771], ["O", 0.9223, 0.1525, 0.8666], ["O", 0.7879, 0.9216, 0.703], ["O", 0.3443, 0.6785, 0.6032], ["O", 0.3211, 0.5855, 0.7605], ["O", 0.3792, 0.5457, 0.6558], ["O", 0.1722, 0.85, 0.9663], ["O", 0.426, 0.6826, 0.8571], ["O", 0.1537, 0.1818, 0.912], ["O", 0.9483, 0.8468, 0.9221], ["O", 0.9968, 0.0239, 0.9664], ["Ga", 0.5396, 0.7205, 0.8255], ["O", 0.0335, 0.4799, 0.8617], ["O", 0.4653, 0.3407, 0.9073], ["O", 0.9386, 0.0322, 0.7672], ["O", 0.9654, 0.376, 0.9181], ["O", 0.6917, 0.077, 0.7559], ["O", 0.8075, 0.5527, 0.8967], ["O", 0.6643, 0.3309, 0.9653], ["O", 0.8882, 0.2323, 0.8175], ["Ga", 0.7988, 0.7201, 0.8989], ["Zn", 0.99, 0.623, 0.6291], ["Zn", 0.5052, 0.3352, 0.9464], ["Ga", 0.4613, 0.6988, 0.8948], ["Ga", 0.164, 0.1764, 0.9496], ["Zn", 0.1881, 0.5137, 0.6628], ["O", 0.0044, 0.3323, 0.655], ["O", 0.4277, 0.1146, 0.7408], ["Ga", 0.3631, 0.3685, 0.822], ["Zn", 0.5117, 0.5002, 0.6727], ["O", 0.1487, 0.3218, 0.6022], ["O", 0.3239, 0.1514, 0.6029], ["Zn", 0.5326, 0.6646, 0.9476], ["Zn", 0.16, 0.8469, 0.6706], ["Zn", 0.6988, 0.4631, 0.7287], ["O", 0.5326, 0.3469, 0.6505], ["O", 0.6785, 0.8403, 0.9668], ["O", 0.8185, 0.0068, 0.6458], ["O", 0.5285, 0.5462, 0.8166], ["Ga", 0.7152, 0.7472, 0.7174], ["O", 0.4529, 0.7909, 0.8014], ["Ga", 0.3039, 0.3466, 0.895], ["O", 0.6742, 0.6768, 0.6445], ["O", 0.6413, 0.333, 0.6027], ["Zn", 0.747, 0.0588, 0.8387]]}, "definitions": "The barrier for holes is the channel's valence edge less the insulator's, and that for electrons is the insulator's conduction edge less the channel's. By our own rule, the glass's valence edge passes over one filled level for every 20 anions, which in oxides usually puts it 0.2 to 0.7 eV under the highest, and with nitrogen can put it further. Its conduction edge passes over up to as many empty levels that are spread over fewer than ten atoms.", "run_times": ["r²SCAN and HSE06 on the channel's crystal (8 atoms): 8 s on 16 vCPUs (Intel Xeon).", "melt, quench and vibrations of the glass with PET-MAD, 6 runs (135 atoms): 3,164 to 4,138 s each on 4 vCPUs (AMD EPYC).", "r²SCAN relaxation of the glass in the DFT code, 6 runs (135 atoms): 243 to 547 s each on 16 vCPUs (AMD EPYC, Intel Xeon).", "levels of the glass in the DFT code, once with HSE06 and twice with dielectric-dependent PBE0, 6 runs (135 atoms): 527 to 1,126 s each on 16 vCPUs (AMD EPYC, Intel Xeon).", "melt and quench of the insulator on the channel with PET-MAD, 10 runs (306 atoms): 838 to 2,071 s each on 16 vCPUs (AMD EPYC, Intel Xeon).", "r²SCAN relaxation of the stack in the DFT code, 10 runs (402 atoms): 218 to 411 s each on 16 vCPUs (AMD EPYC, Intel Xeon)."]}